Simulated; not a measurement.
{"property": "migration barrier, by several methods", "host": "ZnO", "host_structure": "wurtzite", "defect": "interstitial Ti", "charge": 4, "unpaired_electrons": 0, "definition": "The highest point of the lowest path that was found on which the guest can travel without end in at least one direction, counted from the defect's lowest form (a form is a relaxed local minimum), at a fixed charge and spin. As for diffusion in equilibrium, the path needn't pass through that form, though a guest that starts there has to get out of it first. The guest may take a host atom's site while that atom stays beside it (within 3.3 Å for the lowest form, unless the path has a lower one, and about 4.7 Å on the way, or 0.3 Å more in the larger cell). It leaves out the energy to form the defect, and any trapping at others. That path is r²SCAN's, for travel within the (0 0 1) plane. A rough first look in r²SCAN tried the charges +4, +3 and +2, and set aside +3 and +2, for which it had no lowest form that held its carriers. This one was taken as the only one left. It needn't be the stable one at a given Fermi level.", "in_every_method": "The structures are r²SCAN's, in fixed supercells on the host's r²SCAN lattice, and the other methods' values are at those. A method shares the doubts of those that it builds on. There is no zero-point, thermal or spin–orbit term, and the two functionals have no added dispersion term. The values are for supercells with no spin polarisation, and a state with opposite moments on two parts of the defect can be lower. A charged cell has a uniform background, and no correction, which would nearly cancel in a barrier.", "check_against_measurements": "The only measured barriers of interstitials in oxides were of H, Li and He in TiO₂, SnO₂ and In₂O₃. The methods agreed far better with each other than with those. The search can miss a lower form or path, which no later method would mend, and a measured barrier can include trapping or be along a harder direction.", "methods": [{"method": "r²SCAN", "program": "dft", "how": "Plane-wave PAW DFT, on the host's r²SCAN lattice, with the supercell fixed and all atoms free. Forms were relaxed from many starts and joined by climbing-image elastic bands, in r²SCAN at 420 eV, in 96 sites with one mean-value k-point. The search then went on from its low forms and hops in 300 sites with one mean-value k-point. In all it took 121 relaxations and 107 bands in r²SCAN. r²SCAN's barrier is from single points on the deciding structures, at 520 eV with 2×2×2 k-points. Those runs were made earlier, and aren't among the times below.", "known_error": "It missed 5 measured barriers in oxides by 0.42 eV on average (at worst 1.16 too low).", "doubts": ["Some of these results are doubtful; see the notes after them."], "barrier_eV": 1.32, "notes_on_the_results": {"doubts": ["In r²SCAN a form with the displaced host atom further from the guest, or the host further rearranged, lies up to 0.5 eV below the lowest compact form. It isn't the zero here, so the barrier may be too low by that much, or the defect may break up before it travels."]}}, {"method": "HSE06", "program": "dft", "how": "r²SCAN's value, plus the change from r²SCAN to HSE06 in self-consistent single points, in 96 sites at 520 eV with one mean-value k-point.", "known_error": "It missed 5 measured barriers in oxides by 0.44 eV on average (at worst 1.17 too low).", "barrier_eV": 1.4}, {"method": "RPA+ on r²SCAN's orbitals", "program": "dft", "how": "r²SCAN's value, plus the change from r²SCAN to exact exchange with random-phase correlation and a local short-range correction, evaluated once on r²SCAN's orbitals. That is for the whole cell of 96 sites at 500 eV, without the cores' correlation, at the one k-point (½, ½, 0).", "known_error": "It missed 5 measured barriers in oxides by 0.47 eV on average (at worst 1.16 too low). Another k-point moved its change by up to 0.24 eV in a test with a small gap, and by 0.03 or less in four others.", "barrier_eV": 1.46, "each_run_with_its_scf": ["31.5 minutes on 32 vCPUs, with 29 GiB", "34.5 minutes on 32 vCPUs, with 29 GiB"]}, {"method": "RPA+ on HSE06's orbitals", "program": "dft", "how": "HSE06's value, plus the change from HSE06 to exact exchange with random-phase correlation and a local short-range correction, evaluated once on HSE06's orbitals. That is for the whole cell of 96 sites at 500 eV, without the cores' correlation, at the one k-point (½, ½, 0).", "known_error": "It missed 5 measured barriers in oxides by 0.47 eV on average (at worst 1.16 too low). Other k-points moved its change by up to 0.05 eV in five hops in Si and Ge.", "barrier_eV": 1.47, "each_run_with_its_scf": ["36.1 minutes on 32 vCPUs, with 38 GiB", "41.6 minutes on 32 vCPUs, with 38 GiB"]}, {"method": "CCSD(T) embedded in RPA+", "program": "dft", "how": "The value in RPA+ on HSE06's orbitals, plus the change when coupled cluster with singles, doubles and perturbative triples replaces it for 88 electrons on and around 1 Ti, 5 O and 4 Zn, in the same cell and at the same k-point. It keeps about 8 to 11 virtual natural orbitals for each occupied one, with an MP2 correction for more. The rest of the crystal stays in RPA+.", "known_error": "It missed 5 measured barriers in oxides by 0.46 eV on average (at worst 1.13 too low). A larger region or more virtual orbitals moved it by up to 0.03 eV in five simple closed-shell hops.", "barrier_eV": 1.48, "each_run_with_its_scf_and_rpa": ["137.8 minutes on 60 vCPUs, with 92 GiB", "144.0 minutes on 60 vCPUs, with 92 GiB"]}], "warnings_in_those_runs": {"correlation_precision": "With these settings, the correlated method runs partly below double precision."}, "structures": {"about": "r²SCAN's places in the smaller cell, in Å, of the atoms near the change, at the minimum and then at the saddle, where like atoms are paired by nearness. The saddle needn't lie beside the minimum, so the arrows needn't show a single hop, and an atom's periodic image may be nearer to the guest than the place that is shown. A star marks CCSD(T)'s region.", "unit_cell_ang": [[3.235, 0.0, 0.0], [-1.618, 2.802, 0.0], [0.0, 0.0, 5.211]], "supercell_ang": [[0.0, 0.0, 10.422], [0.0, 11.207, 0.0], [-9.705, -5.603, 0.0]], "atoms": ["Ti* 0.00 0.00 0.00 → 0.11 -0.83 0.38", "O* 1.56 -2.78 1.77 → 0.96 -2.28 1.41", "O* -0.05 0.01 1.83 → -0.12 0.08 1.95", "O* 1.44 -0.88 -0.72 → 1.51 -0.90 -0.80", "O* -1.57 -0.79 -0.53 → -1.54 -0.98 -0.45", "O* -0.12 1.70 -0.76 → -0.15 1.69 -0.84", "Zn* 1.66 -1.00 2.52 → 1.69 -0.89 2.66", "Zn* 1.56 -2.88 -0.17 → 1.64 -3.01 -0.32", "Zn* -0.04 -3.77 2.37 → -0.13 -3.70 2.36", "Zn* 3.17 -3.75 2.40 → 3.46 -3.91 2.52", "Zn -1.87 0.54 -1.97 → -1.54 0.53 -1.72", "O -1.68 -2.78 1.83 → -1.79 -2.75 1.84", "O -0.09 -3.71 -0.81 → -0.09 -3.75 -0.83", "Zn -1.70 -2.86 -0.15 → -1.78 -3.01 -0.14", "Zn -1.73 -0.99 2.56 → -1.82 -0.97 2.65", "O 3.15 0.00 1.78 → 3.15 -0.02 1.78", "O -0.02 -3.78 4.34 → 0.00 -3.74 4.31", "O 3.12 -3.73 4.37 → 3.14 -3.72 4.39", "Zn -0.07 1.99 2.51 → -0.08 2.01 2.48", "O 3.17 -3.73 -0.83 → 3.25 -3.82 -0.81", "O 4.80 -2.82 1.75 → 4.81 -2.81 1.76", "Zn 3.25 0.02 -0.16 → 3.23 -0.02 -0.19", "O 3.17 -5.61 1.76 → 3.15 -5.61 1.76", "O 1.52 -0.93 4.45 → 1.53 -0.92 4.53", "O -0.08 -5.62 1.76 → -0.06 -5.54 1.75", "Zn 1.53 -2.82 5.05 → 1.53 -2.82 5.09", "Zn 1.61 2.85 -0.16 → 1.49 2.70 -0.21", "O -0.24 0.05 -3.28 → -0.19 0.04 -3.31", "Zn 1.47 -0.91 -2.80 → 1.50 -0.89 -2.82"]}, "run_times": ["r²SCAN single point, in the DFT code, 2 runs (97 atoms): 12 s each on 16 vCPUs (AMD EPYC).", "HSE06 single point, in the DFT code, 2 runs (97 atoms): 54 to 60 s each on 16 vCPUs (AMD EPYC).", "RPA+ single point on r²SCAN's orbitals, in the DFT code, 2 runs (97 atoms): 1,889 to 2,074 s each on 32 vCPUs (AMD EPYC).", "RPA+ single point on HSE06's orbitals, in the DFT code, 2 runs (97 atoms): 2,165 to 2,500 s each on 32 vCPUs (AMD EPYC).", "CCSD(T) within RPA+ single point on HSE06's orbitals, in the DFT code, 2 runs (97 atoms): 8,271 to 8,641 s each on 60 vCPUs (Intel Xeon)."]}